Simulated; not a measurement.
{"property": "hyperfine couplings of a paramagnetic defect, as ESR and ENDOR would see them", "host": "silicon", "formula": "Si", "defect": "Co on a site of Si", "symbol": "Co_Si", "charge": -1, "spin_S": "1", "method": "Every coupling is calculated by DFT, and not measured, in the plane-wave PAW program VASP 6.6.1 (a patched build), with the tensors as in Szász, Hornos, Marsman and Gali (Phys. Rev. B 88, 075202). Each is under its method's name: the screened hybrid HSE06; DD-PBE0, an unscreened hybrid with a share of 1/ε∞ = 0.089 of exact exchange (with ε∞ from HSE06 in our DFT code); the meta-GGA r²SCAN; or the GGA PBEsol. With less exact exchange a trapped carrier tends to spread further. The cell has 216 sites, on r²SCAN's lattice from our DFT code, with the Γ point alone, a cutoff of 400 eV and the PAW files Co_pv and Si_GW. The starting structure and the spin came from an earlier search over sites, shapes and spins, in r²SCAN and HSE06 in our DFT code. That state was first relaxed more tightly in HSE06 in that program. HSE06 relaxed it at that spin, aiming at forces under 0.05 eV/Å. Each method was then made self-consistent at that one structure and spin, from HSE06's orbitals. To show the one k-point's error, which is probably smaller in the hybrids, PBEsol was also run on a 2×2×2 Monkhorst–Pack mesh. The contact term includes VASP's perturbative term for the core's polarisation at Co, which VASP finds with a GGA's potential in every method. It leaves out the frozen core's polarisation at Si. No zero-field splitting is given, since this method can't give one for spins on heavier atoms or on separate anions. The calculation is scalar-relativistic, with no spin–orbit coupling, and so has no g shift and no orbital term. It has no vibrations either. Nuclear spins, moments and abundances are from EasySpin's table, after Stone (IAEA INDC(NDS)-0658 and 0650).", "lab_check": "For transition-metal guests' own nuclei, the method missed its check against 28 measured couplings: HSE06's median error in a coupling's size was 39%, with 8 within 30%. DD-PBE0's was 39%, r²SCAN's 51% and PBEsol's 48%. Even the 16 d³ and d⁵ ions of V to Fe, which have little orbital moment, were all too small in size in HSE06, by 30 to 57%. The 5 d⁷ and d⁸ ions of Co, Ni and Cu, whose orbital term is left out, were all too large, by 15 to 216%. For nuclei other than transition-metal guests' own, the method passed its check against 73 measured couplings of 45 centres: HSE06's median error in a coupling's size was 7%, with 65 within 30%. DD-PBE0's was 7%, r²SCAN's 10% and PBEsol's 19%. HSE06's median error in 16 measured quadrupole couplings' sizes was 8%, and 58 of 71 centres had the point group of their source's model. Signs weren't checked, and many of the measured values were read from abstracts or from others' tables. Another 8 measured centres have no finished calculation.", "known_error": "In tests in HSE06 on a few centres, the largest coupling of the atom with the most spin changed by up to 7% in a cell twice as large (5 centres, in SiC, AlN, Si₃N₄ and HfO₂), by up to 3% with a higher cutoff and finer grids (9 centres), and by under 1% when relaxed further (10). In the first two of those tests, weaker couplings changed by up to 11% and 6%. All of those were at the Γ point. For five more centres in smaller cells of InGaZnO₄, In₂O₃ and ZnO, three of them at a mean-value point, the higher cutoff and finer grids changed none by over 4%. In narrower gaps the spin reaches further, and the errors are larger: for Se⁺ in Si, in PBEsol, 512 sites on a mesh changed the nearest Si's coupling by about 20%, and a weaker one by over a factor of two. Each PAW file was tested on a few small radicals or free ions, against all-electron X2C in PySCF in the same functional, with the coupling's operator by our own code. Each isotope below has VASP's error in a for the worst test with s-like spin, and for the worst with pure p or d spin, whose a comes from polarisation alone, where there was such a test. Those errors are percentages of the all-electron HSE06 value, and a positive one lies on the side away from zero. With p or d spin, much of r²SCAN's and PBEsol's difference from HSE06 in a is this error in the core's treatment, so b and the atoms' spins compare the functionals more fairly. The field gradients weren't tested in that way. Quadrupole couplings of B, Zn, Ga, Ge and In may be somewhat off. Searching 47 defects again, with three times the random moves, found a state that was over 0.1 eV lower at 5 of their 154 stable charges (3%), all in oxides.", "definitions": "Couplings are for H = S·A·I, with the state's whole spin S, and include the sign of the isotope's magnetic moment. The isotropic part a is the contact term. The axial part b is half of the dipolar principal value of largest size, so an axial tensor has a + 2b along its axis and a − b across it. At g = 2, 28.0 MHz splits a line by 1 mT. Vzz is the electric field gradient's principal value of largest size, and η is |Vxx − Vyy|/|Vzz|. In the methods other than HSE06, b and Vzz are from the principal values whose axes lie nearest to HSE06's. An atom's spin is the net spin, in electrons, of all the space that is nearer to it than to any other atom, so a vacancy's is shared among its neighbours. The parts by angular momentum are those within its PAW sphere, which misses much of a diffuse orbital and can take in some of a neighbour's. Places are in Å from the defect's middle. They and the axes are in the Cartesian frame of the primitive cell below. A small v is a vacancy.", "notes": ["Spin lies in the d shell of Co. Except in high-spin d⁵ and octahedral d³, the missing orbital term can change its couplings by up to a factor of three, or even their sign."], "structure_in_HSE06": {"in_words": "One Co lies on a 4-fold site of Si, with 4 Si at 2.31 to 2.32 Å.", "atoms_as_element_x_y_z_spin": ["Co 0.00 0.00 0.00 2.03", "Si 1.37 1.26 1.37 -0.03", "Si -1.38 1.26 -1.37 -0.03", "Si 1.37 -1.26 -1.37 -0.03", "Si -1.37 -1.26 1.37 -0.03"]}, "spin_on_all_atoms_by_element": {"HSE06": {"Co": 2.03, "Si": -0.03}, "DD-PBE0": {"Co": 1.48, "Si": 0.52}, "r²SCAN": {"Co": 1.57, "Si": 0.43}, "PBEsol": {"Co": 1.02, "Si": 0.98}, "PBEsol on the mesh": {"Co": 1.13, "Si": 0.87}}, "isotopes": {"⁵⁹Co": {"I": "7/2", "γ/2π_MHz/T": 10.077, "Q_barn": 0.42, "natural_abundance_percent": 100.0, "tests_on_radicals": {"with pure d spin": {"all_electron_a_in_HSE06_MHz": -307, "VASP's_error_percent": {"HSE06": 6, "r²SCAN": 34, "PBEsol": 7}}}}, "²⁹Si": {"I": "1/2", "γ/2π_MHz/T": -8.465, "natural_abundance_percent": 4.6832, "tests_on_radicals": {"with s-like spin": {"all_electron_a_in_HSE06_MHz": -416, "VASP's_error_percent": {"HSE06": 1, "r²SCAN": -5, "PBEsol": 2}}, "with pure p spin": {"all_electron_a_in_HSE06_MHz": -145, "VASP's_error_percent": {"HSE06": 3, "r²SCAN": -15, "PBEsol": 8}}, "VASP's_error_in_b_in_HSE06_percent": -1}}}, "about_the_shells": "No symmetry was imposed on the runs. The approximate point group has those of the crystal's operations that keep the nearby atoms within 0.07 Å (0.2 Å in a flexible network, if its bonds match), and the main spins and their couplings within 15%, in HSE06 or on a mesh if one was run. Spins and tensors are averaged over it, since the supercell and its k-point often have less symmetry than the defect. Where they split like nuclei by more than that, the group found is too low. A shell is the nuclei of one element that lie about as far from the defect's middle and whose principal values match within about 5% of the largest, by symmetry or by chance. Its values are their mean, and its place, neighbours and axis are those of one of them. Only the defect's own atoms, those with the most spin and the most strongly coupled are given, and none that lies nearly as close to the defect's image in the next cell. The values are for one frozen structure, whose spin can be gathered on fewer atoms than ESR finds. A real centre that hops or tunnels between like distortions shows their average, and one on another of the host's sites may differ.", "approximate_point_group": "D2d", "shells": [{"nucleus": "⁵⁹Co", "count": 1, "role": "the defect's own and the one with the most spin in HSE06", "place_Å": "0.00 0.00 0.00", "neighbours": "4 Si at 2.31 to 2.32 Å", "spin_on_each_atom": {"HSE06": 2.03, "DD-PBE0": 1.48, "r²SCAN": 1.566, "PBEsol": 1.023, "PBEsol on the mesh": 1.127}, "spin_in_its_sphere_in_HSE06": {"s": 0.013, "p": 0.047, "d": 1.844}, "isotropic_a_MHz": {"HSE06": -73.9, "DD-PBE0": -52.1, "r²SCAN": -35.2, "PBEsol": -25.5, "PBEsol on the mesh": -30.3}, "core's_part_of_a_in_HSE06_MHz": -239, "axial_b_MHz": {"HSE06": 1.37, "DD-PBE0": 12.1, "r²SCAN": 7.72, "PBEsol": 9.01, "PBEsol on the mesh": 12.0}, "principal_values_in_HSE06_MHz": [-75.3, -75.3, -71.2], "axis_of_b_in_HSE06": "0.00 1.00 0.00", "quadrupole_coupling_eQVzz/h_MHz": {"HSE06": 82.9, "DD-PBE0": 54.8, "r²SCAN": 56.7, "PBEsol": 36.0, "PBEsol on the mesh": 34.2}, "η_in_HSE06": 0.0}, {"nucleus": "²⁹Si", "count": 4, "place_Å": "1.37 -1.26 -1.37", "from_the_nearest_atom_with_the_most_spin_Å": 2.32, "neighbours": "1 Co at 2.32 Å and 3 Si at 2.33 to 2.37 Å", "spin_on_each_atom": {"HSE06": -0.026, "DD-PBE0": 0.046, "r²SCAN": 0.036, "PBEsol": 0.086, "PBEsol on the mesh": 0.072}, "spin_in_its_sphere_in_HSE06": {"s": -0.006, "p": -0.029, "d": 0.003}, "isotropic_a_MHz": {"HSE06": 21.2, "PBEsol": -6.23, "PBEsol on the mesh": -10.8}, "axial_b_MHz": {"HSE06": 2.89, "DD-PBE0": -1.65, "r²SCAN": -1.22, "PBEsol": -4.12, "PBEsol on the mesh": -2.97}, "principal_values_in_HSE06_MHz": [27.0, 18.9, 17.7], "axis_of_b_in_HSE06": "-0.51 0.69 0.51"}, {"nucleus": "²⁹Si", "count": 4, "place_Å": "-2.76 0.00 -2.76", "from_the_nearest_atom_with_the_most_spin_Å": 3.9, "neighbours": "4 Si at 2.33 to 2.36 Å", "spin_on_each_atom": {"HSE06": 0.018, "DD-PBE0": 0.024, "r²SCAN": 0.023, "PBEsol": 0.027, "PBEsol on the mesh": 0.027}, "spin_in_its_sphere_in_HSE06": {"s": 0.002, "p": 0.004, "d": 0.001}, "isotropic_a_MHz": {"HSE06": -7.89, "DD-PBE0": -8.09, "r²SCAN": -8.44, "PBEsol": -7.83, "PBEsol on the mesh": -9.41}, "axial_b_MHz": {"HSE06": -1.04, "DD-PBE0": -1.26, "r²SCAN": -1.25, "PBEsol": -1.21, "PBEsol on the mesh": -1.22}, "principal_values_in_HSE06_MHz": [-9.98, -7.01, -6.68], "axis_of_b_in_HSE06": "0.60 0.53 0.60"}, {"nucleus": "²⁹Si", "count": 4, "place_Å": "-4.11 -1.36 4.11", "from_the_nearest_atom_with_the_most_spin_Å": 5.97, "neighbours": "4 Si at 2.34 to 2.36 Å", "spin_on_each_atom": {"HSE06": 0.011, "DD-PBE0": 0.018, "r²SCAN": 0.018, "PBEsol": 0.023, "PBEsol on the mesh": 0.021}, "spin_in_its_sphere_in_HSE06": {"s": 0.001, "p": 0.003}, "isotropic_a_MHz": {"HSE06": -6.0, "DD-PBE0": -8.66, "r²SCAN": -9.52, "PBEsol": -13.1, "PBEsol on the mesh": -12.2}, "axial_b_MHz": {"HSE06": -0.66, "DD-PBE0": -1.15, "r²SCAN": -1.14, "PBEsol": -1.44, "PBEsol on the mesh": -1.17}, "principal_values_in_HSE06_MHz": [-7.32, -5.45, -5.23], "axis_of_b_in_HSE06": "0.62 0.48 -0.62"}, {"nucleus": "²⁹Si", "count": 8, "place_Å": "0.02 -2.68 -2.70", "from_the_nearest_atom_with_the_most_spin_Å": 3.8, "neighbours": "4 Si at 2.36 to 2.37 Å", "spin_on_each_atom": {"HSE06": 0.0, "DD-PBE0": 0.009, "r²SCAN": 0.008, "PBEsol": 0.016, "PBEsol on the mesh": 0.016}, "spin_in_its_sphere_in_HSE06": {"s": 0.001, "p": -0.001}, "isotropic_a_MHz": {"HSE06": -3.13, "DD-PBE0": -3.97, "r²SCAN": -3.69, "PBEsol": -4.54, "PBEsol on the mesh": -6.42}, "axial_b_MHz": {"HSE06": -0.29, "DD-PBE0": -0.54, "r²SCAN": -0.54, "PBEsol": -0.76, "PBEsol on the mesh": -0.73}, "principal_values_in_HSE06_MHz": [-3.72, -3.1, -2.59]}, {"nucleus": "²⁹Si", "count": 8, "place_Å": "-4.08 4.07 -1.35", "from_the_nearest_atom_with_the_most_spin_Å": 5.91, "neighbours": "4 Si at 2.36 Å", "spin_on_each_atom": {"HSE06": -0.001, "DD-PBE0": 0.005, "r²SCAN": 0.005, "PBEsol": 0.01, "PBEsol on the mesh": 0.01}, "spin_in_its_sphere_in_HSE06": {"p": -0.001}, "isotropic_a_MHz": {"HSE06": -2.33, "DD-PBE0": -4.07, "r²SCAN": -4.02, "PBEsol": -7.11, "PBEsol on the mesh": -7.34}, "axial_b_MHz": {"HSE06": 0.14, "DD-PBE0": -0.36, "r²SCAN": -0.32, "PBEsol": -0.66, "PBEsol on the mesh": -0.49}, "principal_values_in_HSE06_MHz": [-2.51, -2.44, -2.04], "axis_of_b_in_HSE06": "-0.42 0.87 -0.25"}, {"nucleus": "²⁹Si", "count": 4, "caution": "Some of these results are doubtful; see the notes after them.", "place_Å": "-5.46 0.00 5.46", "from_the_nearest_atom_with_the_most_spin_Å": 7.72, "neighbours": "4 Si at 2.35 to 2.36 Å", "spin_on_each_atom": {"HSE06": 0.005, "DD-PBE0": 0.007, "r²SCAN": 0.008, "PBEsol": 0.01, "PBEsol on the mesh": 0.01}, "spin_in_its_sphere_in_HSE06": {"p": 0.002}, "isotropic_a_MHz": {"HSE06": -1.85, "DD-PBE0": -2.3, "r²SCAN": -2.81, "PBEsol": -2.06, "PBEsol on the mesh": -4.39}, "axial_b_MHz": {"HSE06": -0.32, "DD-PBE0": -0.51, "r²SCAN": -0.51, "PBEsol": -0.72, "PBEsol on the mesh": -0.48}, "principal_values_in_HSE06_MHz": [-2.5, -1.55, -1.5], "axis_of_b_in_HSE06": "0.65 -0.38 -0.65", "notes_on_the_results": {"caution": ["Between the one k-point and the mesh, PBEsol differs by over a third in this shell's largest hyperfine coupling, so every method is rough there."]}}], "agreement_between_methods": {"about": "Each is against HSE06. The overlap is 1 − Σ|s − s′|/Σ(|s| + |s′|) over all atoms, and is 1 where their spins are the same. The counts and the mean are over the shells above that have a principal value of 5 MHz or more in HSE06, and the mean is of the changes' sizes, in the principal value whose axis lies nearest to that of HSE06's largest.", "DD-PBE0": {"overlap_of_the_atoms'_spins": 0.75, "shells_with_the_same_sign_of_a": "4 of 4", "same_strongest_shell": true, "mean_change_in_the_largest_principal_value_percent": 45}, "r²SCAN": {"overlap_of_the_atoms'_spins": 0.79, "shells_with_the_same_sign_of_a": "4 of 4", "same_strongest_shell": true, "mean_change_in_the_largest_principal_value_percent": 51}, "PBEsol": {"overlap_of_the_atoms'_spins": 0.54, "shells_with_the_same_sign_of_a": "3 of 4", "same_strongest_shell": true, "mean_change_in_the_largest_principal_value_percent": 82}}, "host_crystal": {"space_group": "Fd-3m", "primitive_cell_Å": ["0.0000 2.7221 -2.7221", "-2.7221 -2.7221 0.0000", "0.0000 2.7221 2.7221"], "supercell_matrix": [[-3, -6, -3], [-3, 0, 3], [-3, 0, -3]], "nearest_image_Å": 16.3}, "run_times": ["a rough start in PBEsol or PBEsol+U, an HSE06 relaxation, and the couplings in HSE06 and then in the three other methods, and in PBEsol on a mesh, in VASP (216 atoms): 13,280 s on 32 vCPUs (Intel Xeon)."]}